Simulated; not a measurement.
{"formula": "Sr7Zr(BO3)6", "space_group": "R-3", "property": "point defect", "of": {"defect": "Li on Sr's site", "site": ["Sr", "18f", 0.0415, 0.4618, 0.3177]}, "method": {"name": "DD-RSH-CAM supercell at one k-point, with the atoms held where r²SCAN left them after a search in PBEsol, and corrected for its size", "program": "VASP 6.6.1, with our DFT code for the band gap and the permittivities, and pydefect 0.10.1 for the correction", "known_error": "Four deep acceptors' levels were 0.4 to 1.2 eV deeper than measured."}, "notes": ["Charges from +1 to −1 were calculated, in a supercell of 64 atoms whose images lie 9.6 Å apart. There, at one mean-value k-point, away from Γ, VASP relaxed nine defect structures with PBEsol, and then, with r²SCAN, the best at each charge that the defect held. A relaxation stops, often at its first step in the second functional, once it is predicted to gain under 4 meV more in the first or 8 meV in the second, and that gain is counted. One that runs out of steps may have up to 50 meV left. The size correction (after Kumagai and Oba) uses a static permittivity of 10.5 to 11.0 by axis. Of two sites it is on the one that is lowest at a charge of −1, by 0.42 eV in PBEsol. Its other charges were started only there, and on another site its levels may differ.", "VASP then ran DD-RSH-CAM on three of the defect's structures and on the perfect cell, with the atoms held. Those are the states that were stable in r²SCAN or might become so, and the hybrid hasn't tested any other charge. The valence-band top is the perfect cell's highest level, moved by r²SCAN's step from its k-point to the true top, and the gap of 8.1 eV is DD-RSH-CAM's by our DFT code. DD-RSH-CAM's share of exact exchange falls from 100% at short range to 33% at long range, which is the inverse of the crystal's electronic permittivity, and is half way between at 0.3 Å. Where a band edge is made of d levels whose shell isn't full, DD-RSH-CAM's gap can be far too wide: by 1 to 3 eV in the monoxides from MnO to NiO (Liu et al., 2020, J. Phys.: Condens. Matter 32, 015502). In our tests it is 0.7 eV too wide in TiO₂, whose shell is empty, and in LiCoO₂, whose cobalt has no moment, it is 6.5 eV where HSE06 gives 4.2.", "Only the nearest neighbours are listed, so longer bonds may be left out.", "The remaining notes are on the crystal's structure and ground state.", "The gap in r²SCAN is typically 20 to 30% too narrow, by our tests."], "caution": "Some of these results are doubtful; see the notes after them.", "structure": {"cell": {"a": 12.511, "c": 9.448}, "sites": [["Sr", "3a", 0, 0, 0], ["Sr", "18f", 0.0415, 0.4618, 0.3177], ["Zr", "3b", 0, 0, 0.5], ["B", "18f", 0.055, 0.1997, 0.2426], ["O", "18f", 0.0093, 0.7441, 0.7973], ["O", "18f", 0.0423, 0.1575, 0.3837], ["O", "18f", 0.0501, 0.8678, 0.1564]], "relaxed_in": "r²SCAN", "starting_structure": "a calculated one from the Materials Cloud three-dimensional crystals database, as copied in the data set Massive Atomic Diversity"}, "values": {"host_band_gap_eV": 8.07, "stable_charges": [0, -1], "further_charges_may_be_stable": true, "transition_levels": [{"charges": "0/-1", "above_valence_band_eV": 2.5, "below_conduction_band_eV": 5.57}]}, "ground_state": {"method": "r²SCAN", "program": "our DFT code", "energy_above_hull_meV_per_atom": 0, "magnetic_order": "none"}, "notes_on_the_results": {"notes": ["As the Fermi level rises through the gap, the defect's charge goes from 0 to −1. (0/−1) lies 2.50 eV above the valence-band top and 5.57 eV below the conduction-band bottom. No positive state was found to be stable in the gap (but no starting structure put a second hole into the first one's distortion).", "Counting from the valence-band top, the study from r²SCAN's energies, in HSE06's gap of 5.9 eV, has (0/−1) at 1.76 eV. That puts (0/−1) 4.10 eV below HSE06's conduction-band bottom. That study's energy at a charge of 0 isn't plain r²SCAN's, whose self-interaction tends to spread a carrier. The trapped hole's energy is taken from its orbital, as calculated in the same structure without that carrier.", "At a charge of −1, it has 3 O at 1.93 to 2.00 Å, where Sr had 8 O at 2.48 to 2.93 Å and 1 B at 3.00 Å (of which 1 B is now 4.02 Å away and 5 O are now 3.18 to 3.91 Å away), and lies 1.0 Å off the site. At a charge of 0, with one unpaired electron and 93% of the atoms' spin on two O, it has 3 O at 1.89 to 1.99 Å, where Sr had 8 O at 2.48 to 2.93 Å and 1 B at 3.00 Å (of which 1 B is now 4.08 Å away and 5 O are now 3.27 to 3.96 Å away), and lies 1.1 Å off the site.", "At a charge of 0, DD-RSH-CAM leaves a force of 1.4 eV/Å, net of any in the perfect cell, on an atom, so that state might gain up to some tenths of an eV by relaxing. With self-interaction taken out, the study in r²SCAN traps a hole 1.76 eV from the valence-band top, at a charge of 0. Methods can differ by half an eV or more on such a carrier, even on one structure."]}, "run_times": {"this_property": ["Our DFT code, r²SCAN DFPT permittivity and Born charges with their ground state (32 atoms, 3×3×3 k-mesh, further k-points of its own for the field's response): 18 s on 16 vCPUs (AMD EPYC).", "Our DFT code, RPA@r²SCAN dielectric matrix at one q-point with its ground state (32 atoms, 1 k-point, 1,781 empty bands, 150 eV screening cutoff): 39 s on 16 vCPUs (AMD EPYC).", "Our DFT code, DD-RSH-CAM single point (32 atoms, 3×3×3 k-mesh): 1.7 min on 16 vCPUs (AMD EPYC).", "Our DFT code, DD-RSH-CAM's screened stand-in single point with band energies (32 atoms, 3×3×3 k-mesh, bands at 1 k-point): 1.8 min on 16 vCPUs (AMD EPYC).", "Our DFT code, r²SCAN single point (32 atoms, 3×3×3 k-mesh): 14 s on 4 vCPUs (AMD EPYC).", "Our DFT code, HSE06 single point with band energies (32 atoms, 3×3×3 k-mesh, bands at 1 k-point): 97 s on 16 vCPUs (AMD EPYC).", "Our DFT code, r²SCAN single point with band energies (32 atoms, 54 k-points, bands at 4 k-points): 9 s on 16 vCPUs (AMD EPYC).", "Our DFT code, r²SCAN DFPT Γ-point phonons, permittivity and Born charges with their ground state (32 atoms, 3×3×3 k-mesh, further k-points of its own for the field's response): 60 s on 16 vCPUs (AMD EPYC).", "pydefect, finite-size charge corrections, 21 runs: 2 to 4 s each on 4 vCPUs, summing to 52 s.", "Its runs, timed or not, include those on the perfect crystal, and the semilocal search for the defect's structures."]}}